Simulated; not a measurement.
{"material": "amorphous SiO₂/largely crystalline HfO₂ with an oxide layer of 50% Ra and 50% Yb", "family": "dipole layers between amorphous silica and largely crystalline hafnia", "design": {"dopant": "Yb", "codopant": "Ra", "share": 50}, "added_cations_1e14_per_cm2": {"Ra": 3.63, "Yb": 3.63}, "method": "Learned potentials made this structure. NEP89 quenched the two films, and PET-MAD relaxed them, and then, with every mass set to 25 u, melted the middle of the stack at 5000 K, held it at 3200 K for 4.5 ps, cooled it to 1400 K in 9 ps and then to 100 K, and relaxed it. r²SCAN in VASP at 420 eV (PAW, Γ point, dipole correction) then relaxed it for up to 12 steps, towards 0.12 eV/Å. Atoms tagged 0 stayed where the potentials put them, and those tagged 2 moved as one body. A threshold shift is the vacuum step of a blank, which is the same stack with a layer of HfO₂, less this stack's. The learned potential is poor for open 4f shells, so it melted Lu in place of Yb, and only the DFT relaxation tells the two apart. There Yb is trivalent, with its 4f electrons held in the core, so their levels are left out of the gap. Our DFT code has no PAW file of Eu, Gd or Yb with 4f in the core, so VASP calculated these cells. The undoped ones are our DFT code's.", "check_against_measurements": "This method missed its check: for six elements, differences between mean shifts were 0.32 V off, where 0.25 was allowed and predicting no change gives 0.44. That supports a large change's direction, and not its size. The other quantities are unchecked. No measured shift was compared for Ra. No measured shift was compared for Yb.", "limits": "There is no silicon channel, gate metal or fixed charge, and the layer was put at the interface by hand. The potentials have no explicit long-range electrostatics. PET-MAD's energies favour large dipoles more than r²SCAN's do, so it probably exaggerates differences between layers. The slab's free faces can set its gap. The melt's height is fixed by an assumed volume for each oxide, which the added thickness mostly repeats.", "note": "This is one small glass. Its step scatters from glass to glass by 0.6 to 1.2 V, depending on the layer, so only the mean of many is a prediction. A state's shares are of its weight inside VASP's PAW spheres, and another division would give other shares.", "zero_of_the_shifts": "The blank only adds HfO₂ to HfO₂, which should shift nothing, yet its vacuum step lies 0.26 ± 0.05 V from that of the stack with no layer, for an unknown cause. So the zero of these shifts is unsure by about that much, and those from the blank were mostly more negative than the measured ones.", "threshold_shift_of_all_cells_V": {"mean": -0.791, "standard_error": 0.085, "cells": 128, "mean_from_the_stack_with_no_layer": -0.526}, "r2SCAN": {"vacuum_step_hafnia_less_silica_eV": -1.77, "slab_gap_eV": 4.226, "highest_filled_state_shares": {"O": 0.94, "Si": 0.0, "Hf": 0.0, "Yb": 0.06, "Ra": 0.0}, "lowest_empty_state_shares": {"O": 0.14, "Si": 0.0, "Hf": 0.86, "Yb": 0.0, "Ra": 0.0}, "threshold_shift_V": 0.152, "largest_force_left_eV_per_angstrom": 0.667, "dopants": {"Ra": {"effective_coordination_number": 5.61, "oxygen_bond_angstrom": 2.785, "share_of_its_oxygens_on_Si": 0.29, "share_of_its_oxygens_on_Hf": 0.81}, "Yb": {"effective_coordination_number": 5.02, "oxygen_bond_angstrom": 2.184, "share_of_its_oxygens_on_Si": 0.63, "share_of_its_oxygens_on_Hf": 0.42}}, "Si_O_Si_bridges": 42, "oxygens_on_one_Si": 12, "O_O_bonds": 0}, "structure_from_the_learned_potentials": {"cell_angstrom": [10.5, 10.5, 30.0], "elements": "O O O O Si O Si O O O O O Si O O Si Si Si O Si Si O O O Si O Si O O Si O O O Si O O O O O Si Si O O Si O O O O O Si Si O O O O O O Si Si O Si O O O Si Si O O Si O O Si O O Hf Hf O O O O O O O O O Hf Hf O Hf O Hf Hf Hf Hf O O Hf O Hf O O O O O O O O Hf Hf O Hf Hf Hf O O O Hf O O O O O O Hf O Hf O O O O O O Hf Hf O O O Hf O O O O Hf Hf O O Yb O O Yb Yb Ra O O Ra O Yb O Ra O Ra O", "tags": "101100001101111010111001000011101101111100010001011101000000111001010010112112121122211212111222212212111212222211222221211211111212212111122212111111111111111111", "positions_angstrom": [[3.373, 8.593, 10.302], [8.443, 6.073, 7.972], [6.607, 4.933, 12.563], [5.215, 9.512, 11.931], [9.724, 2.888, 8.454], [2.887, 0.908, 8.158], [4.263, 3.494, 7.126], [10.034, 6.24, 5.963], [0.718, 8.931, 10.324], [2.998, 0.333, 12.126], [4.219, 4.968, 6.459], [9.706, 6.7, 10.494], [3.413, 1.807, 9.356], [5.478, 7.263, 10.266], [1.149, 7.251, 12.267], [7.697, 0.242, 5.984], [2.325, 1.85, 11.904], [8.454, 5.959, 6.339], [7.032, 2.537, 11.483], [3.153, 4.72, 12.118], [5.603, 4.408, 13.752], [3.634, 6.554, 8.321], [2.22, 6.694, 6.157], [9.353, 1.932, 9.689], [1.938, 1.7, 7.072], [7.77, 4.581, 5.749], [6.352, 8.117, 6.243], [4.83, 7.526, 6.099], [7.691, 4.963, 10.195], [3.895, 9.98, 11.042], [9.03, 3.983, 12.233], [3.028, 2.708, 6.37], [8.923, 8.808, 9.071], [9.001, 5.588, 9.437], [8.655, 2.882, 7.266], [4.426, 0.742, 10.108], [4.147, 5.154, 13.404], [6.166, 5.228, 15.023], [7.835, 4.536, 17.719], [0.936, 6.02, 13.318], [7.491, 9.409, 8.627], [9.236, 10.458, 5.54], [0.541, 7.594, 8.057], [9.287, 9.877, 13.58], [6.641, 9.567, 5.511], [3.904, 3.24, 8.718], [10.012, 4.357, 9.088], [6.811, 9.557, 10.093], [6.643, 8.289, 7.826], [3.92, 7.027, 9.892], [7.583, 4.053, 11.54], [9.717, 8.923, 12.318], [7.672, 0.173, 7.618], [8.263, 8.83, 14.299], [0.144, 10.117, 7.825], [0.609, 8.67, 5.656], [5.844, 3.1, 6.955], [0.024, 8.908, 8.905], [0.727, 7.261, 6.457], [7.322, 1.73, 5.431], [10.49, 7.891, 11.354], [1.905, 6.247, 14.593], [3.418, 5.771, 10.875], [1.306, 0.767, 5.9], [0.179, 10.134, 6.194], [6.258, 8.41, 11.131], [0.671, 2.4, 7.873], [7.155, 7.718, 12.209], [3.73, 6.478, 6.723], [7.495, 7.1, 5.697], [2.112, 2.016, 10.303], [7.357, 3.101, 6.338], [10.233, 7.188, 18.773], [3.345, 2.001, 17.185], [7.386, 7.157, 24.141], [3.932, 5.392, 19.082], [10.367, 10.259, 14.707], [8.534, 1.907, 24.568], [4.892, 1.966, 20.954], [8.86, 3.658, 22.755], [10.472, 5.38, 20.822], [4.096, 5.486, 16.996], [3.284, 5.403, 24.566], [0.886, 3.654, 22.563], [0.847, 8.906, 24.521], [0.709, 0.088, 20.413], [6.939, 9.06, 15.768], [8.535, 8.905, 24.569], [6.432, 3.584, 20.514], [6.135, 3.659, 22.556], [6.236, 0.295, 20.47], [3.751, 2.132, 19.063], [0.976, 7.328, 20.437], [7.386, 3.657, 24.142], [3.29, 8.91, 24.565], [6.094, 8.908, 24.51], [4.726, 8.909, 23.035], [1.932, 1.462, 19.606], [9.978, 8.907, 23.046], [3.289, 1.907, 24.564], [2.732, 3.87, 19.753], [3.606, 3.657, 22.748], [7.76, 7.089, 18.788], [10.011, 8.858, 20.871], [7.464, 9.163, 20.277], [3.61, 7.158, 22.755], [5.232, 3.666, 18.858], [4.725, 1.909, 23.035], [7.389, 0.156, 24.142], [0.845, 1.908, 24.523], [9.977, 1.908, 23.047], [2.139, 3.656, 24.145], [0.852, 3.482, 20.368], [10.379, 3.819, 18.689], [8.858, 7.16, 22.75], [6.089, 5.408, 24.513], [2.139, 7.157, 24.146], [6.136, 7.156, 22.554], [0.888, 7.16, 22.562], [5.016, 5.467, 20.876], [3.609, 0.16, 22.748], [2.432, 6.615, 19.334], [5.189, 0.623, 18.785], [2.144, 0.156, 24.147], [7.884, 7.115, 15.917], [6.37, 7.251, 20.437], [7.851, 9.693, 17.401], [9.932, 6.11, 13.87], [7.413, 1.902, 20.199], [0.842, 5.411, 24.514], [5.265, 6.957, 18.791], [8.532, 5.41, 24.565], [4.723, 5.406, 23.037], [3.679, 6.685, 15.502], [6.093, 1.91, 24.509], [5.08, 8.862, 20.885], [5.33, 7.85, 15.876], [9.032, 5.369, 19.048], [10.26, 1.884, 20.954], [8.862, 0.157, 22.756], [0.888, 0.156, 22.566], [6.137, 0.156, 22.556], [8.878, 8.848, 18.936], [9.973, 5.41, 23.041], [3.443, 3.1, 12.072], [2.656, 8.06, 16.305], [6.512, 6.077, 17.079], [10.39, 10.212, 18.578], [1.588, 4.767, 12.522], [7.867, 6.541, 13.795], [6.319, 1.054, 12.857], [0.155, 7.859, 15.97], [8.463, 0.65, 12.954], [5.621, 2.82, 13.951], [3.677, 9.025, 18.382], [2.022, 9.07, 20.385], [9.586, 2.062, 11.712], [7.648, 5.208, 20.515], [0.648, 1.68, 16.728], [6.255, 0.196, 14.876], [6.167, 2.22, 16.565], [0.966, 1.943, 12.692]]}, "structure_after_r2SCAN": {"cell_angstrom": [10.5, 10.5, 30.0], "elements": "O O O O Si O Si O O O O O Si O O Si Si Si O Si Si O O O Si O Si O O Si O O O Si O O O O O Si Si O O Si O O O O O Si Si O O O O O O Si Si O Si O O O Si Si O O Si O O Si O O Hf Hf O O O O O O O O O Hf Hf O Hf O Hf Hf Hf Hf O O Hf O Hf O O O O O O O O Hf Hf O Hf Hf Hf O O O Hf O O O O O O Hf O Hf O O O O O O Hf Hf O O O Hf O O O O Hf Hf O O Yb O O Yb Yb Ra O O Ra O Yb O Ra O Ra O", "tags": "101100001101111010111001000011101101111100010001011101000000111001010010112112121122211212111222212212111212222211222221211211111212212111122212111111111111111111", "positions_angstrom": [[3.283, 8.633, 10.251], [8.443, 6.073, 7.972], [6.39, 4.887, 12.534], [5.12, 9.476, 11.904], [9.724, 2.888, 8.454], [2.887, 0.908, 8.158], [4.263, 3.494, 7.126], [10.034, 6.24, 5.963], [0.653, 8.883, 10.361], [2.962, 0.374, 12.127], [4.219, 4.968, 6.459], [9.609, 6.688, 10.506], [3.398, 1.813, 9.359], [5.37, 7.265, 10.255], [0.89, 7.292, 12.424], [7.697, 0.242, 5.984], [2.185, 1.846, 11.859], [8.454, 5.959, 6.339], [6.812, 2.516, 11.415], [2.886, 4.776, 12.055], [5.32, 4.404, 13.698], [3.634, 6.554, 8.321], [2.22, 6.694, 6.157], [9.319, 1.918, 9.662], [1.938, 1.7, 7.072], [7.77, 4.581, 5.749], [6.352, 8.117, 6.243], [4.83, 7.526, 6.099], [7.633, 4.922, 10.184], [3.816, 9.989, 11.026], [8.829, 3.854, 12.268], [3.028, 2.708, 6.37], [8.92, 8.823, 9.07], [8.954, 5.559, 9.45], [8.655, 2.882, 7.266], [4.406, 0.76, 10.132], [3.88, 5.201, 13.345], [5.877, 5.171, 15.0], [7.163, 4.542, 17.8], [0.601, 5.952, 13.327], [7.491, 9.409, 8.627], [9.236, 10.458, 5.54], [0.541, 7.594, 8.057], [8.967, 9.836, 13.564], [6.641, 9.567, 5.511], [3.904, 3.24, 8.718], [10.012, 4.357, 9.088], [6.77, 9.534, 10.079], [6.643, 8.289, 7.826], [3.819, 7.054, 9.877], [7.41, 4.013, 11.527], [9.491, 9.003, 12.25], [7.672, 0.173, 7.618], [7.954, 8.773, 14.283], [0.144, 10.117, 7.825], [0.609, 8.67, 5.656], [5.844, 3.1, 6.955], [0.024, 8.908, 8.905], [0.727, 7.261, 6.457], [7.322, 1.73, 5.431], [10.314, 7.912, 11.391], [1.493, 6.003, 14.669], [3.218, 5.84, 10.842], [1.306, 0.767, 5.9], [0.179, 10.134, 6.194], [6.178, 8.395, 11.105], [0.671, 2.4, 7.873], [7.041, 7.65, 12.172], [3.73, 6.478, 6.723], [7.495, 7.1, 5.697], [2.051, 1.949, 10.248], [7.357, 3.101, 6.338], [9.582, 7.178, 18.78], [2.692, 1.936, 17.214], [6.674, 7.151, 24.132], [3.296, 5.413, 19.035], [10.016, 10.251, 14.702], [7.822, 1.901, 24.56], [4.183, 1.97, 20.97], [8.148, 3.652, 22.747], [9.793, 5.374, 20.847], [3.622, 5.474, 16.958], [2.572, 5.397, 24.558], [0.174, 3.648, 22.555], [0.135, 8.9, 24.513], [0.013, 0.094, 20.399], [6.512, 9.038, 15.66], [7.824, 8.899, 24.561], [5.729, 3.612, 20.518], [5.423, 3.653, 22.548], [5.548, 0.328, 20.466], [3.085, 2.153, 19.079], [0.31, 7.324, 20.434], [6.675, 3.651, 24.134], [2.578, 8.904, 24.557], [5.382, 8.902, 24.502], [4.014, 8.903, 23.027], [1.271, 1.48, 19.671], [9.266, 8.902, 23.038], [2.577, 1.902, 24.556], [2.048, 3.9, 19.675], [2.894, 3.651, 22.74], [7.108, 7.074, 18.881], [9.296, 8.858, 20.872], [6.752, 9.212, 20.21], [2.898, 7.152, 22.747], [4.551, 3.664, 18.867], [4.013, 1.903, 23.027], [6.677, 0.15, 24.134], [0.133, 1.903, 24.515], [9.265, 1.902, 23.039], [1.427, 3.65, 24.137], [0.198, 3.454, 20.356], [9.712, 3.829, 18.732], [8.147, 7.154, 22.742], [5.377, 5.402, 24.504], [1.427, 7.151, 24.138], [5.424, 7.15, 22.546], [0.176, 7.154, 22.554], [4.319, 5.467, 20.866], [2.897, 0.154, 22.74], [1.792, 6.612, 19.377], [4.536, 0.643, 18.806], [1.432, 0.151, 24.139], [7.472, 7.098, 15.974], [5.661, 7.304, 20.432], [7.223, 9.636, 17.377], [9.571, 6.032, 13.815], [6.706, 1.937, 20.223], [0.13, 5.406, 24.506], [4.617, 6.983, 18.781], [7.82, 5.404, 24.557], [4.011, 5.401, 23.029], [3.219, 6.666, 15.461], [5.381, 1.904, 24.501], [4.387, 8.868, 20.901], [4.929, 7.793, 15.658], [8.376, 5.363, 19.111], [9.571, 1.876, 20.97], [8.15, 0.151, 22.748], [0.176, 0.15, 22.558], [5.425, 0.15, 22.548], [8.217, 8.832, 18.93], [9.261, 5.404, 23.033], [3.211, 3.166, 12.008], [2.218, 8.016, 16.254], [5.97, 6.122, 17.062], [9.734, 10.191, 18.578], [1.303, 4.804, 12.401], [7.54, 6.504, 13.85], [6.025, 1.077, 12.84], [-0.312, 7.8, 16.016], [8.142, 0.6, 12.925], [5.278, 2.82, 13.892], [2.967, 9.079, 18.421], [1.294, 9.064, 20.418], [9.372, 1.971, 11.71], [6.986, 5.171, 20.568], [0.178, 1.624, 16.628], [5.929, 0.21, 14.806], [5.55, 2.238, 16.595], [0.806, 1.862, 12.61]]}, "run_times": ["melt and quench of 2 cells with the learned potential PET-MAD, 64 runs (162 atoms): 2,057 to 6,083 s each on 4 vCPUs (AMD EPYC, Intel Xeon).", "r²SCAN relaxation in VASP, 128 runs (162 atoms): 1,213 to 7,098 s each on 16 vCPUs (AMD EPYC, Intel Xeon).", "HSE06 single point in VASP, 4 runs (162 atoms): 1,849 to 2,240 s each on 16 vCPUs (AMD EPYC, Intel Xeon)."]}